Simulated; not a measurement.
{"formula": "Sr2Co2O5", "space_group": "Ima2", "property": "relaxed structure and ground state", "method": {"name": "optB86b-vdW", "program": "VASP 6.6.1", "in_general": "The crystal is relaxed with density functional theory in VASP, a plane-wave PAW code, using optB86b-vdW, a nonlocal van der Waals functional, with spin. DFT starts from a learned potential's guess (PET-MAD or PET-OMat) where that lies near the starting structure, and from the starting structure too where the guess goes far. A few collinear magnetic orders are tried wherever a moment survives, and the relaxation keeps the starting symmetry unless such an order lowers it. All this is at 0 K, for perfectly ordered crystals, without zero-point energy, spin–orbit coupling or a Hubbard U. VASP gives the energies, forces and stresses, and our own optimiser moves the atoms and the cell, with the stress corrected for the finite cutoff.", "caveats": ["This functional's exchange is a GGA's, which makes a magnetic insulator's gap far too narrow, or closes it. In our test rev-vdW-DF2 gave NiCl₂ 1.0 eV, where HSE06 gave 4.2.", "The ground state's runs didn't search the filling of the open d or f shell, so a state of lower energy, perhaps with a gap, may have been missed."]}, "notes": ["This functional's exchange is a GGA's, which makes a magnetic insulator's gap far too narrow, or closes it. In our test rev-vdW-DF2 gave NiCl₂ 1.0 eV, where HSE06 gave 4.2."], "values": {"volume_Å3_per_atom": 12.91, "density_g_per_cm3": 5.33, "formation_energy_eV_per_atom": -1.993, "band_gap_eV": 0.0, "magnetic_order": "ferrimagnetic", "net_spin_moment_μB_per_formula_unit": 1.17, "largest_atomic_spin_moment_μB": 2.45}, "structure": {"cell": {"a": 16.216, "b": 5.388, "c": 5.32}, "sites": [["Sr", "8c", 0.1104, 0.0074, 0], ["Co", "4a", 0, 0, 0.4974], ["Co", "4b", 0.25, 0.5647, 0.038], ["O", "4b", 0.25, 0.6075, 0.3968], ["O", "8c", 0.0032, 0.7488, 0.2491], ["O", "8c", 0.1423, 0.0221, 0.49]], "relaxed_in": "optB86b-vdW", "starting_structure": "a measured one from the Crystallography Open Database", "before_relaxation": {"space_group": "Ima2", "cell": {"a": 15.778, "b": 5.574, "c": 5.47}, "sites": [["Sr", "8c", 0.1116, 0.0102, 0], ["Co", "4a", 0, 0, 0.496], ["Co", "4b", 0.25, 0.563, 0.02], ["O", "4b", 0.25, 0.6284, 0.372], ["O", "8c", 0.0055, 0.7456, 0.249], ["O", "8c", 0.1425, 0.0376, 0.504]]}}, "measured": ["Measured at an unlisted temperature: a = 15.778 Å, b = 5.574 Å and c = 5.470 Å (Solid State Sciences 10, 1924, 2008; COD 1528661). The relaxed volume is 3.4% smaller. In the measured cell, the relaxed fractional coordinates put every atom within 0.18 Å of its measured place."], "notes_on_the_results": {"notes": ["Relaxed Sr₂Co₂O₅: space group Ima2, 18 atoms in the primitive cell, 12.91 Å³ per atom, 5.33 g/cm³", "Neighbours: Sr has 9 O at 2.41 to 2.90 Å. Co1 has 6 O (2 at 1.89, 2 at 1.90 and 2 at 2.31 Å) [CoO₆ octahedron, uneven bonds]. Co2 has 4 O (2 at 1.83 and 2 at 1.92 Å) [CoO₄, with angles of 100, 106 and 146°]. O1 has 2 Co at 1.92 Å (120° apart) and 2 Sr at 2.41 Å. O2 has 2 Co at 1.89 and 1.90 Å (177° apart) and 4 Sr (2 at 2.59 and 2 at 2.62 Å). O3 has 2 Co at 1.83 and 2.31 Å (160° apart) and 4 Sr at 2.59 to 2.90 Å. The shortest Sr–Co distance is 3.19 Å, Co–Co 3.33 Å and Sr–Sr 3.58 Å.", "Formation energy: −1.993 eV per atom, from fcc Sr (space group Fm-3m), ferromagnetic hcp Co (space group P6_3/mmc) and O₂ molecules.", "Magnetism: ferrimagnetic, with a net moment of 1.17 μB per formula unit (μ₀M = 0.118 T). Spins are parallel out to 3.79 Å, and opposed in all of the Co1–Co2 pairs at 4.07 Å and in none of the Co2–Co2 pairs at 4.31 Å. The pairs that O bridges at over 140° are Co–O–Co at 3.79 Å (177°), all parallel; and Co–O–Co at 4.07 Å (160°), all opposed. The moments within atomic spheres, whose radii are about 0.4 of each atom's shortest bond and so grow with it, are Co1 −1.95, Co2 2.45, O1 0.36, O2 −0.15, O3 0.20 μB.", "This is the lowest state found from 11 collinear starts. On the structure relaxed from parallel spins, rougher runs with fewer k-points give the states these energies in meV per Co, by the share of pairs that are opposed: this order (none of Co2–Co2 at 3.35 Å, none of Co1–Co1 at 3.79 Å and all of Co1–Co2 at 4.06 Å), −97; all of Co2–Co2 at 3.35 Å, none of Co1–Co1 at 3.79 Å and half of Co1–Co2 at 4.06 Å, −74; none of Co2–Co2 at 3.35 Å, none of Co1–Co1 at 3.79 Å and half of Co1–Co2 at 4.06 Å, −51; parallel, 0; all of Co2–Co2 at 3.35 Å, all of Co1–Co1 at 3.79 Å and all of Co1–Co2 at 4.06 Å, +29. With each relaxed and with the full k-points, this state lies 98 meV per Co below parallel spins. The list leaves out further states, from −30 up.", "Band gap (optB86b-vdW): none, so it is a metal. The density of states at the Fermi level, averaged over about 0.1 eV, is 0.36 per eV per atom. Its spin polarisation is 59%, in favour of the majority spin."]}, "run_times": {"this_calculation": ["VASP, optB86b-vdW single point, 14 runs: from 82 s (18 atoms, 64 k-points, light settings) to 16 min (18 atoms, 192 k-points, spin-polarised) on 32 vCPUs, summing to 97 min.", "The learned potential PET-OMat, finite-difference Hessian to precondition DFT's relaxation, 2 runs (18 atoms): 8 to 11 s each on 4 vCPUs (Intel Xeon).", "VASP, optB86b-vdW relaxation, 2 runs (18 atoms, 120 k-points, spin-polarised): 12 min (4 steps) and 15 min (5 steps) on 32 vCPUs.", "VASP, optB86b-vdW single point with band energies (18 atoms, 192 k-points, bands at 106 k-points, spin-polarised): 23 min on 32 vCPUs (AMD EPYC).", "Together these used 79 vCPU-hours."]}}